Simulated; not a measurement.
{"material": "amorphous Si₀.₉La₀.₁O₁.₄₂N₀.₃₅ on 4H-SiC", "family": "amorphous insulators on GaN and silicon carbide", "design": {"channel": "4H-SiC", "host": "Si", "guest": "La", "share": 0.1, "nitrogen": 0.2}, "what": "one periodic stack of amorphous Si₀.₉La₀.₁O₁.₄₂N₀.₃₅ and 4H-SiC(0001), with two interfaces", "formula": "La4C120H24N16O64Si155", "method": "Quenched from the melt with the learned potential PET-MAD, and partly relaxed in r²SCAN with the channel's inner planes held. The barriers use this stack's line-up, HSE06 edges for the channel, and dielectric-dependent PBE0 edges for the vibrating glass. The channel is two mirrored halves, whose backs are capped with hydrogen and face each other across a gap.", "check_against_measurements": {"summary": "Barriers for holes were compared with 18 photoemission values from three groups, mostly of simple oxides on GaN. A change of insulator within one group's values was 0.63 eV off, against 1.03 eV for predicting no change, but among the metal oxides alone it was hardly better than predicting no change. Barriers for electrons failed the same check (1.6 eV off, no better than no change), and oxynitrides, the interface's own dipole and the other properties are unchecked.", "properties": {"barrier for holes": {"bar": "missed, with an error in a change of 0.63 eV, where 0.5 was allowed and predicting no change gives 1.03", "least_change_taken_as_resolved": "0.65 eV"}}, "failed": {"barrier for electrons": "an error in a change of 1.63 eV, against a bar of 0.50 and 1.60 for predicting no change"}}, "known_limit": "Against 12 measured cases on GaN and SiC, ten of this method's conduction edges were within about 0.8 eV, as often high as low. MgO's was about 3 eV too low, and that of an oxide of Al and Ti 1.5 eV too high. So a change in the barrier for electrons between insulators was no better than predicting none.", "caveats": ["By our own rule, a cell is partly crystallised if its cations' strongest Bragg peak is over half a perfect crystal's. Glassy ones have 0.15 to 0.4 of it, and some lie between.", "The hybrid's gaps of these glasses can miss those of real films by about 2 eV either way. Silica's is 9.9 eV against a measured 8.9 (Afanas'ev and Stesmans, 2000), and MgO's barriers on GaN are 2.3 eV for holes and 0.1 for electrons, against a measured 1.2 and 2.8 (Supardan and colleagues, 2019)."], "against_photoemission": "This very pair wasn't compared. In the check's SiO₂ on 4H-SiC, the insulator's conduction edge over the channel's valence edge is 0.13 eV above one group's measured value, and the barrier for holes is 0.88 eV above one group's measured value. Nitrogen moves the valence edge, and this design may miss by another amount.", "quench_ps": 13.8, "partly_crystallised": false, "strongest_bragg_peak_of_the_cations": 0.188, "barriers_ev": {"electrons": 2.261, "holes": 1.568}, "r2scan_gap_at_one_k_point_ev": 1.157, "largest_force_left_ev_angstrom": 0.092, "structure_from_learned_potential": {"lattice_angstrom": [[9.228, 5.328, 0.0], [-9.228, 5.328, 0.0], [0.0, 0.0, 45.642]], "sites_fractional": [["Si", 0.0037, 0.5082, 0.6013], ["Si", 0.166, 0.8351, 0.5977], ["Si", 0.9994, 0.0026, 0.5982], ["Si", 0.1662, 0.3392, 0.6013], ["Si", 0.3359, 0.6683, 0.6019], ["Si", 0.3313, 0.1714, 0.5989], ["Si", 0.5007, 0.5061, 0.6016], ["Si", 0.6689, 0.8367, 0.5993], ["Si", 0.4948, 0.0089, 0.6031], ["Si", 0.6663, 0.3376, 0.5926], ["Si", 0.836, 0.6729, 0.6007], ["Si", 0.8307, 0.1691, 0.6038], ["C", 0.1689, 0.6684, 0.586], ["C", 0.3326, 0.0044, 0.5864], ["C", 0.1658, 0.1717, 0.5868], ["C", 0.3332, 0.5012, 0.5866], ["C", 0.5017, 0.8423, 0.5888], ["C", 0.4997, 0.3376, 0.5862], ["C", 0.6686, 0.6695, 0.5863], ["C", 0.833, 0.0059, 0.5864], ["C", 0.6645, 0.1687, 0.5877], ["C", 0.8347, 0.5049, 0.5873], ["C", 0.9996, 0.8356, 0.5848], ["C", 0.9972, 0.3369, 0.5886], ["Si", 0.1673, 0.666, 0.5452], ["Si", 0.3334, 0.0003, 0.545], ["Si", 0.1663, 0.1677, 0.5451], ["Si", 0.333, 0.5004, 0.5457], ["Si", 0.4999, 0.8352, 0.5462], ["Si", 0.4995, 0.3342, 0.5444], ["Si", 0.6671, 0.6675, 0.5453], ["Si", 0.8332, 0.0013, 0.5453], ["Si", 0.6661, 0.1656, 0.5451], ["Si", 0.8343, 0.5017, 0.5446], ["Si", 0.9993, 0.8335, 0.5444], ["Si", 0.9999, 0.3341, 0.5462], ["C", 0.1667, 0.5, 0.5316], ["C", 0.3333, 0.8333, 0.5316], ["C", 0.1667, 1.0, 0.5316], ["C", 0.3333, 0.3333, 0.5316], ["C", 0.5, 0.6667, 0.5316], ["C", 0.5, 0.1667, 0.5316], ["C", 0.6667, 0.5, 0.5316], ["C", 0.8333, 0.8333, 0.5316], ["C", 0.6667, 1.0, 0.5316], ["C", 0.8333, 0.3333, 0.5316], ["C", 0.0, 0.6667, 0.5316], ["C", 0.0, 0.1667, 0.5316], ["Si", 0.1667, 0.5, 0.4901], ["Si", 0.3333, 0.8333, 0.4901], ["Si", 0.1667, 1.0, 0.4901], ["Si", 0.3333, 0.3333, 0.4901], ["Si", 0.5, 0.6667, 0.4901], ["Si", 0.5, 0.1667, 0.4901], ["Si", 0.6667, 0.5, 0.4901], ["Si", 0.8333, 0.8333, 0.4901], ["Si", 0.6667, 1.0, 0.4901], ["Si", 0.8333, 0.3333, 0.4901], ["Si", 0.0, 0.6667, 0.4901], ["Si", 0.0, 0.1667, 0.4901], ["C", 0.1667, 0.6667, 0.4763], ["C", 0.3333, 0.0, 0.4763], ["C", 0.1667, 0.1667, 0.4763], ["C", 0.3333, 0.5, 0.4763], ["C", 0.5, 0.8333, 0.4763], ["C", 0.5, 0.3333, 0.4763], ["C", 0.6667, 0.6667, 0.4763], ["C", 0.8333, 0.0, 0.4763], ["C", 0.6667, 0.1667, 0.4763], ["C", 0.8333, 0.5, 0.4763], ["C", 0.0, 0.8333, 0.4763], ["C", 0.0, 0.3333, 0.4763], ["Si", 0.1667, 0.6667, 0.4349], ["Si", 0.3333, 0.0, 0.4349], ["Si", 0.1667, 0.1667, 0.4349], ["Si", 0.3333, 0.5, 0.4349], ["Si", 0.5, 0.8333, 0.4349], ["Si", 0.5, 0.3333, 0.4349], ["Si", 0.6667, 0.6667, 0.4349], ["Si", 0.8333, 0.0, 0.4349], ["Si", 0.6667, 0.1667, 0.4349], ["Si", 0.8333, 0.5, 0.4349], ["Si", 0.0, 0.8333, 0.4349], ["Si", 0.0, 0.3333, 0.4349], ["C", 1.0, 0.5, 0.4212], ["C", 0.1667, 0.8333, 0.4212], ["C", 0.0, 0.0, 0.4212], ["C", 0.1667, 0.3333, 0.4212], ["C", 0.3333, 0.6667, 0.4212], ["C", 0.3333, 0.1667, 0.4212], ["C", 0.5, 0.5, 0.4212], ["C", 0.6667, 0.8333, 0.4212], ["C", 0.5, 1.0, 0.4212], ["C", 0.6667, 0.3333, 0.4212], ["C", 0.8333, 0.6667, 0.4212], ["C", 0.8333, 0.1667, 0.4212], ["Si", 1.0, 0.5, 0.3798], ["Si", 0.1667, 0.8333, 0.3798], ["Si", 0.0, 0.0, 0.3798], ["Si", 0.1667, 0.3333, 0.3798], ["Si", 0.3333, 0.6667, 0.3798], ["Si", 0.3333, 0.1667, 0.3798], ["Si", 0.5, 0.5, 0.3798], ["Si", 0.6667, 0.8333, 0.3798], ["Si", 0.5, 1.0, 0.3798], ["Si", 0.6667, 0.3333, 0.3798], ["Si", 0.8333, 0.6667, 0.3798], ["Si", 0.8333, 0.1667, 0.3798], ["C", 0.1667, 0.6667, 0.3659], ["C", 0.3333, 0.0, 0.3659], ["C", 0.1667, 0.1667, 0.3659], ["C", 0.3333, 0.5, 0.3659], ["C", 0.5, 0.8333, 0.3659], ["C", 0.5, 0.3333, 0.3659], ["C", 0.6667, 0.6667, 0.3659], ["C", 0.8333, 0.0, 0.3659], ["C", 0.6667, 0.1667, 0.3659], ["C", 0.8333, 0.5, 0.3659], ["C", 0.0, 0.8333, 0.3659], ["C", 0.0, 0.3333, 0.3659], ["H", 0.1667, 0.6667, 0.3425], ["H", 0.3333, 0.0, 0.3425], ["H", 0.1667, 0.1667, 0.3425], ["H", 0.3333, 0.5, 0.3425], ["H", 0.5, 0.8333, 0.3425], ["H", 0.5, 0.3333, 0.3425], ["H", 0.6667, 0.6667, 0.3425], ["H", 0.8333, 0.0, 0.3425], ["H", 0.6667, 0.1667, 0.3425], ["H", 0.8333, 0.5, 0.3425], ["H", 0.0, 0.8333, 0.3425], ["H", 0.0, 0.3333, 0.3425], ["Si", 0.002, 0.4996, 0.9997], ["Si", 0.1619, 0.8361, 0.9978], ["Si", 0.9954, 0.9973, 0.0004], ["Si", 0.1654, 0.3341, 0.9979], ["Si", 0.3355, 0.6716, 0.9971], ["Si", 0.3434, 0.1773, 0.997], ["Si", 0.5036, 0.5017, 0.9994], ["Si", 0.669, 0.8371, 0.0003], ["Si", 0.4998, 0.9999, 0.0009], ["Si", 0.6669, 0.3285, 0.0029], ["Si", 0.8319, 0.6628, 0.0021], ["Si", 0.8301, 0.1673, 0.0005], ["C", 0.168, 0.6709, 0.0123], ["C", 0.3319, 0.0029, 0.0115], ["C", 0.1688, 0.1669, 0.0111], ["C", 0.3345, 0.5026, 0.012], ["C", 0.4996, 0.8329, 0.0129], ["C", 0.5027, 0.3363, 0.0144], ["C", 0.6666, 0.6688, 0.0138], ["C", 0.8335, 0.0027, 0.0143], ["C", 0.665, 0.163, 0.0161], ["C", 0.8349, 0.497, 0.0143], ["C", 0.9984, 0.8329, 0.0141], ["C", 0.9992, 0.3324, 0.0136], ["Si", 0.1672, 0.6677, 0.0544], ["Si", 0.3326, 0.0008, 0.0543], ["Si", 0.1676, 0.1672, 0.0541], ["Si", 0.3334, 0.5008, 0.0542], ["Si", 0.4994, 0.8325, 0.0548], ["Si", 0.4997, 0.3335, 0.0554], ["Si", 0.6661, 0.6669, 0.0553], ["Si", 0.8334, 0.0007, 0.0555], ["Si", 0.6665, 0.1658, 0.0563], ["Si", 0.8341, 0.4993, 0.0556], ["Si", 0.0003, 0.8335, 0.0553], ["Si", 0.9999, 0.3331, 0.0549], ["C", 0.1667, 0.5, 0.0688], ["C", 0.3333, 0.8333, 0.0688], ["C", 0.1667, 1.0, 0.0688], ["C", 0.3333, 0.3333, 0.0688], ["C", 0.5, 0.6667, 0.0688], ["C", 0.5, 0.1667, 0.0688], ["C", 0.6667, 0.5, 0.0688], ["C", 0.8333, 0.8333, 0.0688], ["C", 0.6667, 1.0, 0.0688], ["C", 0.8333, 0.3333, 0.0688], ["C", 0.0, 0.6667, 0.0688], ["C", 0.0, 0.1667, 0.0688], ["Si", 0.1667, 0.5, 0.1103], ["Si", 0.3333, 0.8333, 0.1103], ["Si", 0.1667, 1.0, 0.1103], ["Si", 0.3333, 0.3333, 0.1103], ["Si", 0.5, 0.6667, 0.1103], ["Si", 0.5, 0.1667, 0.1103], ["Si", 0.6667, 0.5, 0.1103], ["Si", 0.8333, 0.8333, 0.1103], ["Si", 0.6667, 1.0, 0.1103], ["Si", 0.8333, 0.3333, 0.1103], ["Si", 0.0, 0.6667, 0.1103], ["Si", 0.0, 0.1667, 0.1103], ["C", 0.1667, 0.6667, 0.1241], ["C", 0.3333, 0.0, 0.1241], ["C", 0.1667, 0.1667, 0.1241], ["C", 0.3333, 0.5, 0.1241], ["C", 0.5, 0.8333, 0.1241], ["C", 0.5, 0.3333, 0.1241], ["C", 0.6667, 0.6667, 0.1241], ["C", 0.8333, 0.0, 0.1241], ["C", 0.6667, 0.1667, 0.1241], ["C", 0.8333, 0.5, 0.1241], ["C", 0.0, 0.8333, 0.1241], ["C", 0.0, 0.3333, 0.1241], ["Si", 0.1667, 0.6667, 0.1655], ["Si", 0.3333, 0.0, 0.1655], ["Si", 0.1667, 0.1667, 0.1655], ["Si", 0.3333, 0.5, 0.1655], ["Si", 0.5, 0.8333, 0.1655], ["Si", 0.5, 0.3333, 0.1655], ["Si", 0.6667, 0.6667, 0.1655], ["Si", 0.8333, 0.0, 0.1655], ["Si", 0.6667, 0.1667, 0.1655], ["Si", 0.8333, 0.5, 0.1655], ["Si", 0.0, 0.8333, 0.1655], ["Si", 0.0, 0.3333, 0.1655], ["C", 1.0, 0.5, 0.1792], ["C", 0.1667, 0.8333, 0.1792], ["C", 0.0, 0.0, 0.1792], ["C", 0.1667, 0.3333, 0.1792], ["C", 0.3333, 0.6667, 0.1792], ["C", 0.3333, 0.1667, 0.1792], ["C", 0.5, 0.5, 0.1792], ["C", 0.6667, 0.8333, 0.1792], ["C", 0.5, 1.0, 0.1792], ["C", 0.6667, 0.3333, 0.1792], ["C", 0.8333, 0.6667, 0.1792], ["C", 0.8333, 0.1667, 0.1792], ["Si", 1.0, 0.5, 0.2207], ["Si", 0.1667, 0.8333, 0.2207], ["Si", 0.0, 0.0, 0.2207], ["Si", 0.1667, 0.3333, 0.2207], ["Si", 0.3333, 0.6667, 0.2207], ["Si", 0.3333, 0.1667, 0.2207], ["Si", 0.5, 0.5, 0.2207], ["Si", 0.6667, 0.8333, 0.2207], ["Si", 0.5, 1.0, 0.2207], ["Si", 0.6667, 0.3333, 0.2207], ["Si", 0.8333, 0.6667, 0.2207], ["Si", 0.8333, 0.1667, 0.2207], ["C", 0.1667, 0.6667, 0.2345], ["C", 0.3333, 0.0, 0.2345], ["C", 0.1667, 0.1667, 0.2345], ["C", 0.3333, 0.5, 0.2345], ["C", 0.5, 0.8333, 0.2345], ["C", 0.5, 0.3333, 0.2345], ["C", 0.6667, 0.6667, 0.2345], ["C", 0.8333, 0.0, 0.2345], ["C", 0.6667, 0.1667, 0.2345], ["C", 0.8333, 0.5, 0.2345], ["C", 0.0, 0.8333, 0.2345], ["C", 0.0, 0.3333, 0.2345], ["H", 0.1667, 0.6667, 0.2579], ["H", 0.3333, 0.0, 0.2579], ["H", 0.1667, 0.1667, 0.2579], ["H", 0.3333, 0.5, 0.2579], ["H", 0.5, 0.8333, 0.2579], ["H", 0.5, 0.3333, 0.2579], ["H", 0.6667, 0.6667, 0.2579], ["H", 0.8333, 0.0, 0.2579], ["H", 0.6667, 0.1667, 0.2579], ["H", 0.8333, 0.5, 0.2579], ["H", 0.0, 0.8333, 0.2579], ["H", 0.0, 0.3333, 0.2579], ["O", 0.1563, 0.3373, 0.6371], ["N", 0.8491, 0.3588, 0.7275], ["O", 0.627, 0.3595, 0.8708], ["Si", 0.8708, 0.2093, 0.8691], ["O", 0.9341, 0.1894, 0.7752], ["Si", 0.2125, 0.5643, 0.8161], ["N", 0.0787, 0.7275, 0.6867], ["O", 0.394, 0.3436, 0.9129], ["Si", 0.568, 0.0028, 0.8925], ["O", 0.468, 0.7475, 0.7485], ["O", 0.6123, 0.206, 0.8282], ["N", 0.8796, 0.3656, 0.8861], ["Si", 0.4995, 0.3722, 0.9397], ["O", 0.8007, 0.1617, 0.9643], ["Si", 0.5029, 0.3328, 0.7099], ["O", 0.0193, 0.4987, 0.9637], ["Si", 0.9086, 0.8897, 0.8978], ["O", 0.5017, 0.8445, 0.9111], ["Si", 0.0744, 0.4483, 0.8848], ["O", 0.3528, 0.4773, 0.7514], ["Si", 0.1178, 0.317, 0.6713], ["O", 0.9429, 0.9516, 0.7739], ["N", 0.8927, 0.024, 0.9138], ["O", 0.348, 0.6652, 0.6362], ["O", 0.1576, 0.8268, 0.6331], ["N", 0.3179, 0.6636, 0.9589], ["O", 0.1375, 0.6659, 0.8084], ["Si", 0.3065, 0.9639, 0.7591], ["O", 0.9847, 0.6923, 0.8542], ["O", 0.5087, 0.5068, 0.636], ["N", 0.6246, 0.1607, 0.9146], ["N", 0.6801, 0.4438, 0.9239], ["O", 0.8299, 0.647, 0.9674], ["O", 0.0976, 0.1561, 0.8123], ["Si", 0.856, 0.0295, 0.7619], ["Si", 0.7738, 0.2841, 0.8146], ["Si", 0.1625, 0.4972, 0.9494], ["O", 0.5896, 0.0054, 0.7218], ["O", 0.6825, 0.8521, 0.9644], ["O", 0.2691, 0.4169, 0.6901], ["Si", 0.2143, 0.7138, 0.7087], ["O", 0.1364, 0.5687, 0.7283], ["Si", 0.5388, 0.3031, 0.8407], ["O", 0.56, 0.495, 0.701], ["O", 0.3511, 0.7347, 0.6919], ["O", 0.5145, 0.0114, 0.9649], ["Si", 0.1524, 0.8991, 0.7016], ["Si", 0.7401, 0.3669, 0.753], ["O", 0.3747, 0.2143, 0.9609], ["Si", 0.846, 0.8438, 0.6481], ["O", 0.8307, 0.8744, 0.6821], ["Si", 0.9267, 0.7897, 0.838], ["O", 0.6906, 0.9509, 0.7714], ["N", 0.4425, 0.962, 0.7753], ["Si", 0.4459, 0.6217, 0.7709], ["La", 0.4911, 0.6461, 0.6739], ["O", 0.4493, 0.973, 0.8683], ["N", 0.2384, 0.0463, 0.777], ["Si", 0.7092, 0.3386, 0.8988], ["Si", 0.5467, 0.9247, 0.7533], ["O", 0.2615, 0.0151, 0.6782], ["Si", 0.0248, 0.6922, 0.6513], ["Si", 0.821, 0.9071, 0.9427], ["O", 0.08, 0.9227, 0.9072], ["Si", 0.6527, 0.1568, 0.9514], ["Si", 0.1101, 0.8092, 0.927], ["Si", 0.8082, 0.6153, 0.9328], ["N", 0.8662, 0.6975, 0.6393], ["O", 0.8053, 0.6965, 0.8144], ["O", 0.7411, 0.2689, 0.7802], ["O", 0.1442, 0.8473, 0.9619], ["N", 0.1593, 0.346, 0.9609], ["O", 0.9836, 0.9857, 0.6338], ["O", 0.9687, 0.6514, 0.9207], ["N", 0.2398, 0.8658, 0.7286], ["O", 0.3729, 0.636, 0.8021], ["O", 0.8632, 0.041, 0.726], ["La", 0.1575, 0.1913, 0.9232], ["O", 0.0977, 0.3104, 0.732], ["O", 0.0444, 0.1481, 0.6805], ["O", 0.0002, 0.5397, 0.6367], ["O", 0.5825, 0.4333, 0.817], ["O", 0.4843, 0.0453, 0.6392], ["O", 0.6571, 0.2973, 0.9676], ["O", 0.0469, 0.277, 0.8794], ["O", 0.6933, 0.8268, 0.6351], ["O", 0.5842, 0.2943, 0.7355], ["O", 0.3312, 0.2572, 0.7208], ["O", 0.0527, 0.9563, 0.7154], ["Si", 0.9522, 0.011, 0.7014], ["O", 0.5938, 0.6269, 0.7794], ["Si", 0.2672, 0.3662, 0.7254], ["Si", 0.0177, 0.4029, 0.721], ["N", 0.1938, 0.5411, 0.9123], ["O", 0.3392, 0.1831, 0.6344], ["O", 0.8647, 0.4587, 0.8219], ["O", 0.7575, 0.5143, 0.7688], ["O", 0.3715, 0.1902, 0.8413], ["Si", 0.337, 0.73, 0.9233], ["La", 0.3488, 0.9774, 0.8264], ["La", 0.7203, 0.172, 0.6889], ["O", 0.2539, 0.8175, 0.9144], ["O", 0.9699, 0.981, 0.9646], ["O", 0.5174, 0.2343, 0.681], ["O", 0.0696, 0.9085, 0.8207], ["N", 0.7919, 0.7575, 0.921], ["N", 0.1346, 0.5381, 0.8516], ["Si", 0.3974, 0.1134, 0.6582], ["O", 0.1292, 0.4101, 0.8001], ["N", 0.8797, 0.2214, 0.8304], ["Si", 0.0917, 0.0212, 0.7938], ["O", 0.0064, 0.367, 0.6845], ["Si", 0.0127, 0.2424, 0.8064], ["Si", 0.6858, 0.563, 0.7949], ["Si", 0.0156, 0.5834, 0.8355], ["O", 0.8821, 0.866, 0.8628], ["O", 0.5222, 0.4967, 0.9637], ["O", 0.8092, 0.1631, 0.6385], ["O", 0.723, 0.0581, 0.8746]]}, "structure_after_r2scan": {"lattice_angstrom": [[9.228, 5.328, 0.0], [-9.228, 5.328, 0.0], [0.0, 0.0, 45.642]], "sites_fractional": [["Si", 0.0035, 0.5044, 0.601], ["Si", 0.1655, 0.8317, 0.5981], ["Si", 0.999, 0.9994, 0.5986], ["Si", 0.1659, 0.3356, 0.6017], ["Si", 0.3366, 0.6657, 0.6023], ["Si", 0.3315, 0.1677, 0.5994], ["Si", 0.5001, 0.502, 0.6017], ["Si", 0.6687, 0.8337, 0.5998], ["Si", 0.4949, 0.0046, 0.6028], ["Si", 0.6657, 0.3346, 0.5931], ["Si", 0.8356, 0.6696, 0.6007], ["Si", 0.8305, 0.1661, 0.604], ["C", 0.1693, 0.6662, 0.5862], ["C", 0.332, 0.0011, 0.5865], ["C", 0.1659, 0.1688, 0.5872], ["C", 0.3326, 0.4983, 0.5869], ["C", 0.5021, 0.8394, 0.5888], ["C", 0.499, 0.3342, 0.5862], ["C", 0.6678, 0.6668, 0.5865], ["C", 0.8328, 0.003, 0.5866], ["C", 0.6647, 0.1664, 0.5877], ["C", 0.8342, 0.5018, 0.5871], ["C", 0.9999, 0.8334, 0.585], ["C", 0.9977, 0.334, 0.5886], ["Si", 0.1676, 0.6657, 0.5454], ["Si", 0.3331, 0.9996, 0.5452], ["Si", 0.1663, 0.1671, 0.5454], ["Si", 0.3328, 0.4998, 0.5459], ["Si", 0.5001, 0.8347, 0.5463], ["Si", 0.4993, 0.3336, 0.5445], ["Si", 0.667, 0.6669, 0.5454], ["Si", 0.8332, 0.0009, 0.5455], ["Si", 0.6662, 0.1654, 0.5451], ["Si", 0.834, 0.5011, 0.5446], ["Si", 0.9993, 0.8332, 0.5446], ["Si", 0.0, 0.3336, 0.5463], ["C", 0.1667, 0.5, 0.5316], ["C", 0.3333, 0.8333, 0.5316], ["C", 0.1667, 1.0, 0.5316], ["C", 0.3333, 0.3333, 0.5316], ["C", 0.5, 0.6667, 0.5316], ["C", 0.5, 0.1667, 0.5316], ["C", 0.6667, 0.5, 0.5316], ["C", 0.8333, 0.8333, 0.5316], ["C", 0.6667, 1.0, 0.5316], ["C", 0.8333, 0.3333, 0.5316], ["C", 0.0, 0.6667, 0.5316], ["C", 0.0, 0.1667, 0.5316], ["Si", 0.1667, 0.5, 0.4901], ["Si", 0.3333, 0.8333, 0.4901], ["Si", 0.1667, 1.0, 0.4901], ["Si", 0.3333, 0.3333, 0.4901], ["Si", 0.5, 0.6667, 0.4901], ["Si", 0.5, 0.1667, 0.4901], ["Si", 0.6667, 0.5, 0.4901], ["Si", 0.8333, 0.8333, 0.4901], ["Si", 0.6667, 1.0, 0.4901], ["Si", 0.8333, 0.3333, 0.4901], ["Si", 0.0, 0.6667, 0.4901], ["Si", 0.0, 0.1667, 0.4901], ["C", 0.1667, 0.6667, 0.4763], ["C", 0.3333, 0.0, 0.4763], ["C", 0.1667, 0.1667, 0.4763], ["C", 0.3333, 0.5, 0.4763], ["C", 0.5, 0.8333, 0.4763], ["C", 0.5, 0.3333, 0.4763], ["C", 0.6667, 0.6667, 0.4763], ["C", 0.8333, 0.0, 0.4763], ["C", 0.6667, 0.1667, 0.4763], ["C", 0.8333, 0.5, 0.4763], ["C", 0.0, 0.8333, 0.4763], ["C", 0.0, 0.3333, 0.4763], ["Si", 0.1667, 0.6667, 0.4349], ["Si", 0.3333, 0.0, 0.4349], ["Si", 0.1667, 0.1667, 0.4349], ["Si", 0.3333, 0.5, 0.4349], ["Si", 0.5, 0.8333, 0.4349], ["Si", 0.5, 0.3333, 0.4349], ["Si", 0.6667, 0.6667, 0.4349], ["Si", 0.8333, 0.0, 0.4349], ["Si", 0.6667, 0.1667, 0.4349], ["Si", 0.8333, 0.5, 0.4349], ["Si", 0.0, 0.8333, 0.4349], ["Si", 0.0, 0.3333, 0.4349], ["C", 1.0, 0.5, 0.4212], ["C", 0.1667, 0.8333, 0.4212], ["C", 0.0, 0.0, 0.4212], ["C", 0.1667, 0.3333, 0.4212], ["C", 0.3333, 0.6667, 0.4212], ["C", 0.3333, 0.1667, 0.4212], ["C", 0.5, 0.5, 0.4212], ["C", 0.6667, 0.8333, 0.4212], ["C", 0.5, 1.0, 0.4212], ["C", 0.6667, 0.3333, 0.4212], ["C", 0.8333, 0.6667, 0.4212], ["C", 0.8333, 0.1667, 0.4212], ["Si", 1.0, 0.5, 0.3798], ["Si", 0.1667, 0.8333, 0.3798], ["Si", 0.0, 0.0, 0.3798], ["Si", 0.1667, 0.3333, 0.3798], ["Si", 0.3333, 0.6667, 0.3798], ["Si", 0.3333, 0.1667, 0.3798], ["Si", 0.5, 0.5, 0.3798], ["Si", 0.6667, 0.8333, 0.3798], ["Si", 0.5, 1.0, 0.3798], ["Si", 0.6667, 0.3333, 0.3798], ["Si", 0.8333, 0.6667, 0.3798], ["Si", 0.8333, 0.1667, 0.3798], ["C", 0.1667, 0.6667, 0.3659], ["C", 0.3333, 0.0, 0.3659], ["C", 0.1667, 0.1667, 0.3659], ["C", 0.3333, 0.5, 0.3659], ["C", 0.5, 0.8333, 0.3659], ["C", 0.5, 0.3333, 0.3659], ["C", 0.6667, 0.6667, 0.3659], ["C", 0.8333, 0.0, 0.3659], ["C", 0.6667, 0.1667, 0.3659], ["C", 0.8333, 0.5, 0.3659], ["C", 0.0, 0.8333, 0.3659], ["C", 0.0, 0.3333, 0.3659], ["H", 0.1667, 0.6667, 0.3425], ["H", 0.3333, 0.0, 0.3425], ["H", 0.1667, 0.1667, 0.3425], ["H", 0.3333, 0.5, 0.3425], ["H", 0.5, 0.8333, 0.3425], ["H", 0.5, 0.3333, 0.3425], ["H", 0.6667, 0.6667, 0.3425], ["H", 0.8333, 0.0, 0.3425], ["H", 0.6667, 0.1667, 0.3425], ["H", 0.8333, 0.5, 0.3425], ["H", 0.0, 0.8333, 0.3425], ["H", 0.0, 0.3333, 0.3425], ["Si", 0.0024, 0.4972, 0.9999], ["Si", 0.1622, 0.8332, 0.9985], ["Si", 0.9956, 0.9953, 0.0007], ["Si", 0.1651, 0.3305, 0.9984], ["Si", 0.3355, 0.6679, 0.9977], ["Si", 0.3387, 0.171, 0.9987], ["Si", 0.5039, 0.4974, 0.9995], ["Si", 0.6708, 0.8354, 0.9998], ["Si", 0.4984, 0.9962, 0.0012], ["Si", 0.6618, 0.3254, 0.0031], ["Si", 0.8324, 0.6606, 0.0019], ["Si", 0.8296, 0.1668, 0.0007], ["C", 0.1678, 0.6684, 0.0126], ["C", 0.3315, 0.999, 0.0124], ["C", 0.1667, 0.1636, 0.0121], ["C", 0.3352, 0.4996, 0.0122], ["C", 0.5009, 0.8306, 0.0129], ["C", 0.5002, 0.3328, 0.0152], ["C", 0.667, 0.6666, 0.0135], ["C", 0.8333, 0.0017, 0.0142], ["C", 0.6639, 0.162, 0.0159], ["C", 0.8329, 0.4933, 0.0139], ["C", 0.9982, 0.8306, 0.0142], ["C", 0.9991, 0.3305, 0.0139], ["Si", 0.1671, 0.6673, 0.0544], ["Si", 0.3325, 0.9998, 0.0545], ["Si", 0.1669, 0.1664, 0.0544], ["Si", 0.3337, 0.5001, 0.0541], ["Si", 0.4997, 0.832, 0.0548], ["Si", 0.4994, 0.3331, 0.0557], ["Si", 0.6662, 0.6667, 0.055], ["Si", 0.8333, 0.0006, 0.0553], ["Si", 0.6663, 0.1657, 0.0561], ["Si", 0.8336, 0.4984, 0.0554], ["Si", 0.0001, 0.833, 0.0553], ["Si", 0.9998, 0.3326, 0.055], ["C", 0.1667, 0.5, 0.0688], ["C", 0.3333, 0.8333, 0.0688], ["C", 0.1667, 1.0, 0.0688], ["C", 0.3333, 0.3333, 0.0688], ["C", 0.5, 0.6667, 0.0688], ["C", 0.5, 0.1667, 0.0688], ["C", 0.6667, 0.5, 0.0688], ["C", 0.8333, 0.8333, 0.0688], ["C", 0.6667, 1.0, 0.0688], ["C", 0.8333, 0.3333, 0.0688], ["C", 0.0, 0.6667, 0.0688], ["C", 0.0, 0.1667, 0.0688], ["Si", 0.1667, 0.5, 0.1103], ["Si", 0.3333, 0.8333, 0.1103], ["Si", 0.1667, 1.0, 0.1103], ["Si", 0.3333, 0.3333, 0.1103], ["Si", 0.5, 0.6667, 0.1103], ["Si", 0.5, 0.1667, 0.1103], ["Si", 0.6667, 0.5, 0.1103], ["Si", 0.8333, 0.8333, 0.1103], ["Si", 0.6667, 1.0, 0.1103], ["Si", 0.8333, 0.3333, 0.1103], ["Si", 0.0, 0.6667, 0.1103], ["Si", 0.0, 0.1667, 0.1103], ["C", 0.1667, 0.6667, 0.1241], ["C", 0.3333, 0.0, 0.1241], ["C", 0.1667, 0.1667, 0.1241], ["C", 0.3333, 0.5, 0.1241], ["C", 0.5, 0.8333, 0.1241], ["C", 0.5, 0.3333, 0.1241], ["C", 0.6667, 0.6667, 0.1241], ["C", 0.8333, 0.0, 0.1241], ["C", 0.6667, 0.1667, 0.1241], ["C", 0.8333, 0.5, 0.1241], ["C", 0.0, 0.8333, 0.1241], ["C", 0.0, 0.3333, 0.1241], ["Si", 0.1667, 0.6667, 0.1655], ["Si", 0.3333, 0.0, 0.1655], ["Si", 0.1667, 0.1667, 0.1655], ["Si", 0.3333, 0.5, 0.1655], ["Si", 0.5, 0.8333, 0.1655], ["Si", 0.5, 0.3333, 0.1655], ["Si", 0.6667, 0.6667, 0.1655], ["Si", 0.8333, 0.0, 0.1655], ["Si", 0.6667, 0.1667, 0.1655], ["Si", 0.8333, 0.5, 0.1655], ["Si", 0.0, 0.8333, 0.1655], ["Si", 0.0, 0.3333, 0.1655], ["C", 1.0, 0.5, 0.1792], ["C", 0.1667, 0.8333, 0.1792], ["C", 0.0, 0.0, 0.1792], ["C", 0.1667, 0.3333, 0.1792], ["C", 0.3333, 0.6667, 0.1792], ["C", 0.3333, 0.1667, 0.1792], ["C", 0.5, 0.5, 0.1792], ["C", 0.6667, 0.8333, 0.1792], ["C", 0.5, 1.0, 0.1792], ["C", 0.6667, 0.3333, 0.1792], ["C", 0.8333, 0.6667, 0.1792], ["C", 0.8333, 0.1667, 0.1792], ["Si", 1.0, 0.5, 0.2207], ["Si", 0.1667, 0.8333, 0.2207], ["Si", 0.0, 0.0, 0.2207], ["Si", 0.1667, 0.3333, 0.2207], ["Si", 0.3333, 0.6667, 0.2207], ["Si", 0.3333, 0.1667, 0.2207], ["Si", 0.5, 0.5, 0.2207], ["Si", 0.6667, 0.8333, 0.2207], ["Si", 0.5, 1.0, 0.2207], ["Si", 0.6667, 0.3333, 0.2207], ["Si", 0.8333, 0.6667, 0.2207], ["Si", 0.8333, 0.1667, 0.2207], ["C", 0.1667, 0.6667, 0.2345], ["C", 0.3333, 0.0, 0.2345], ["C", 0.1667, 0.1667, 0.2345], ["C", 0.3333, 0.5, 0.2345], ["C", 0.5, 0.8333, 0.2345], ["C", 0.5, 0.3333, 0.2345], ["C", 0.6667, 0.6667, 0.2345], ["C", 0.8333, 0.0, 0.2345], ["C", 0.6667, 0.1667, 0.2345], ["C", 0.8333, 0.5, 0.2345], ["C", 0.0, 0.8333, 0.2345], ["C", 0.0, 0.3333, 0.2345], ["H", 0.1667, 0.6667, 0.2579], ["H", 0.3333, 0.0, 0.2579], ["H", 0.1667, 0.1667, 0.2579], ["H", 0.3333, 0.5, 0.2579], ["H", 0.5, 0.8333, 0.2579], ["H", 0.5, 0.3333, 0.2579], ["H", 0.6667, 0.6667, 0.2579], ["H", 0.8333, 0.0, 0.2579], ["H", 0.6667, 0.1667, 0.2579], ["H", 0.8333, 0.5, 0.2579], ["H", 0.0, 0.8333, 0.2579], ["H", 0.0, 0.3333, 0.2579], ["O", 0.1545, 0.3283, 0.6375], ["N", 0.8451, 0.3307, 0.7283], ["O", 0.6362, 0.3499, 0.8708], ["Si", 0.8788, 0.1942, 0.8707], ["O", 0.9405, 0.1695, 0.7769], ["Si", 0.2181, 0.5422, 0.8165], ["N", 0.0751, 0.7128, 0.6868], ["O", 0.4126, 0.3193, 0.9148], ["Si", 0.5717, 0.9902, 0.893], ["O", 0.4737, 0.7243, 0.7488], ["O", 0.6192, 0.1837, 0.8302], ["N", 0.8872, 0.3508, 0.8871], ["Si", 0.516, 0.3547, 0.9425], ["O", 0.7986, 0.1676, 0.9648], ["Si", 0.5021, 0.3137, 0.7109], ["O", 0.0225, 0.4948, 0.9641], ["Si", 0.9193, 0.8837, 0.8975], ["O", 0.5089, 0.835, 0.9125], ["Si", 0.0823, 0.4372, 0.8851], ["O", 0.3521, 0.4541, 0.7524], ["Si", 0.1185, 0.305, 0.6717], ["O", 0.9446, 0.9295, 0.7741], ["N", 0.9052, 0.0192, 0.9133], ["O", 0.3519, 0.6622, 0.6365], ["O", 0.1548, 0.8189, 0.6335], ["N", 0.3195, 0.6565, 0.9597], ["O", 0.1381, 0.638, 0.8073], ["Si", 0.3092, 0.9432, 0.7591], ["O", 0.9867, 0.6679, 0.8543], ["O", 0.5075, 0.4971, 0.6361], ["N", 0.6245, 0.151, 0.9146], ["N", 0.6974, 0.4385, 0.9242], ["O", 0.8352, 0.6434, 0.9673], ["O", 0.0971, 0.1245, 0.8141], ["Si", 0.8597, 0.0111, 0.7629], ["Si", 0.7785, 0.2594, 0.8155], ["Si", 0.164, 0.4905, 0.9498], ["O", 0.5901, 0.9788, 0.7215], ["O", 0.6908, 0.8521, 0.9639], ["O", 0.2706, 0.3986, 0.6905], ["Si", 0.2051, 0.6917, 0.7093], ["O", 0.1247, 0.5521, 0.7305], ["Si", 0.5449, 0.282, 0.8413], ["O", 0.5576, 0.4764, 0.7026], ["O", 0.3377, 0.6991, 0.6933], ["O", 0.5126, 0.0035, 0.9653], ["Si", 0.1544, 0.8849, 0.7016], ["Si", 0.7384, 0.3406, 0.7541], ["O", 0.3637, 0.2017, 0.9632], ["Si", 0.845, 0.8371, 0.6483], ["O", 0.8309, 0.8646, 0.6825], ["Si", 0.9299, 0.7662, 0.8382], ["O", 0.6939, 0.9322, 0.772], ["N", 0.4434, 0.9373, 0.7751], ["Si", 0.4496, 0.599, 0.7714], ["La", 0.4898, 0.6307, 0.6744], ["O", 0.4521, 0.9513, 0.8687], ["N", 0.2425, 0.0256, 0.7775], ["Si", 0.7185, 0.3309, 0.8988], ["Si", 0.5491, 0.9008, 0.7534], ["O", 0.2639, 0.001, 0.6783], ["Si", 0.0219, 0.683, 0.6513], ["Si", 0.8299, 0.9036, 0.9422], ["O", 0.0907, 0.9186, 0.9074], ["Si", 0.6468, 0.1484, 0.9511], ["Si", 0.1199, 0.8064, 0.9277], ["Si", 0.819, 0.6111, 0.9326], ["N", 0.8645, 0.6909, 0.6395], ["O", 0.803, 0.6716, 0.8158], ["O", 0.7383, 0.2417, 0.7812], ["O", 0.149, 0.845, 0.9626], ["N", 0.1601, 0.3396, 0.9613], ["O", 0.9814, 0.9797, 0.6341], ["O", 0.9807, 0.6484, 0.9213], ["N", 0.2407, 0.8489, 0.7282], ["O", 0.379, 0.6163, 0.8027], ["O", 0.8683, 0.028, 0.727], ["La", 0.1732, 0.1888, 0.9241], ["O", 0.0995, 0.2955, 0.7326], ["O", 0.0442, 0.1359, 0.681], ["O", 0.9979, 0.5318, 0.6365], ["O", 0.584, 0.4068, 0.8167], ["O", 0.4836, 0.0346, 0.6391], ["O", 0.6301, 0.284, 0.967], ["O", 0.0579, 0.2674, 0.8802], ["O", 0.6924, 0.8218, 0.6358], ["O", 0.5822, 0.2723, 0.7364], ["O", 0.3298, 0.2365, 0.7213], ["O", 0.0556, 0.9434, 0.7154], ["Si", 0.9547, 0.9985, 0.702], ["O", 0.5963, 0.6016, 0.7796], ["Si", 0.2682, 0.3478, 0.7258], ["Si", 0.0166, 0.385, 0.722], ["N", 0.2003, 0.5346, 0.9128], ["O", 0.3402, 0.175, 0.6351], ["O", 0.869, 0.4343, 0.8225], ["O", 0.7627, 0.4907, 0.7697], ["O", 0.378, 0.1679, 0.8427], ["Si", 0.3428, 0.7221, 0.9242], ["La", 0.3544, 0.9565, 0.8263], ["La", 0.7204, 0.1534, 0.6899], ["O", 0.2648, 0.8148, 0.9158], ["O", 0.9752, 0.9806, 0.9649], ["O", 0.5181, 0.2194, 0.6816], ["O", 0.0717, 0.878, 0.8198], ["N", 0.8019, 0.7534, 0.921], ["N", 0.1435, 0.5252, 0.852], ["Si", 0.3982, 0.1023, 0.6583], ["O", 0.1423, 0.3832, 0.8028], ["N", 0.8854, 0.1989, 0.8319], ["Si", 0.0933, 0.9955, 0.7939], ["O", 0.0098, 0.357, 0.6853], ["Si", 0.0191, 0.2175, 0.8083], ["Si", 0.6884, 0.5388, 0.7953], ["Si", 0.0205, 0.5621, 0.8351], ["O", 0.8938, 0.8515, 0.8627], ["O", 0.529, 0.4851, 0.9643], ["O", 0.8091, 0.1577, 0.6387], ["O", 0.7282, 0.0452, 0.8764]]}, "definitions": "The barrier for holes is the channel's valence edge less the insulator's, and that for electrons is the insulator's conduction edge less the channel's. By our own rule, the glass's valence edge passes over one filled level for every 20 anions, which in oxides usually puts it 0.2 to 0.7 eV under the highest, and with nitrogen can put it further. Its conduction edge passes over up to as many empty levels that are spread over fewer than ten atoms.", "run_times": ["r²SCAN and HSE06 on the channel's crystal (8 atoms): 8 s on 16 vCPUs (Intel Xeon).", "melt, quench and vibrations of the glass with PET-MAD, 6 runs (111 atoms): 949 to 2,438 s each on 4 vCPUs (AMD EPYC, Intel Xeon).", "r²SCAN relaxation of the glass in the DFT code, 6 runs (111 atoms): 104 to 341 s each on 16 vCPUs (AMD EPYC, Intel Xeon).", "levels of the glass in the DFT code, once with HSE06 and twice with dielectric-dependent PBE0, 6 runs (111 atoms): 205 to 1,278 s each on 16 vCPUs (AMD EPYC, Intel Xeon).", "melt and quench of the insulator on the channel with PET-MAD, 10 runs (287 atoms): 772 to 1,752 s each on 16 vCPUs (AMD EPYC, Intel Xeon).", "r²SCAN relaxation of the stack in the DFT code, 10 runs (383 atoms): 191 to 485 s each on 16 vCPUs (AMD EPYC, Intel Xeon)."]}